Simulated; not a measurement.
{"formula": "Nb2Ru3Zn2", "space_group": "C2/m", "property": "Mössbauer parameters", "of": {"nucleus": "99Ru"}, "method": {"name": "r²SCAN", "program": "dft", "known_error": "In our tests its isomer shifts missed 11 measured ones by 0.06 mm/s on average, of a range of 1.9."}, "notes": ["The parameters are for atoms at rest. Velocities are for the γ ray of 89.4 keV. The coupling is eQVzz, for the excited level's tabulated quadrupole moment Q of +231 mb (Stone, IAEA, INDC(NDS)-0833, 2021). A site's number counts its element's sites in the structure's order.", "The isomer shift is against Ru metal, from the density at the nucleus by a straight line that is fitted to the measured shifts of 11 sites. Four of those are complex ions, which we calculated in salts of our own choice. We haven't compared this nucleus's calculated couplings with measured ones."], "structure": {"cell": {"a": 7.621, "b": 4.4, "c": 7.196, "beta": 118.38}, "sites": [["Nb", "4i", 0.2599, 0, 0.8379], ["Ru", "2a", 0, 0, 0], ["Ru", "4i", 0.4483, 0, 0.2563], ["Zn", "4i", 0.1806, 0, 0.4069]], "relaxed_in": "r²SCAN", "starting_structure": "a calculated one from the Alexandria database"}, "values": {"sites": {"Ru1": {"isomer_shift_mm_per_s": -0.15, "quadrupole_coupling_mm_per_s": -0.46, "Vzz_1e21_V_per_m2": -5.99, "asymmetry": 0.02, "Vzz_axis": "towards a neighbouring Zn"}, "Ru2": {"isomer_shift_mm_per_s": -0.2, "quadrupole_coupling_mm_per_s": 0.24, "Vzz_1e21_V_per_m2": 3.15, "asymmetry": 0.27, "Vzz_axis": "at 88° to its shortest bond (to Nb)"}}, "mean_isomer_shift_mm_per_s": -0.18}, "ground_state": {"method": "r²SCAN", "program": "dft", "energy_above_hull_meV_per_atom": 80, "magnetic_order": "none"}, "notes_on_the_results": {"notes": ["By Löwdin's projections, Ru1's d orbitals hold 7.41 electrons, and dxy + dx²−y² − (dxz + dyz)/2 − dz² is −0.15, with z along the axis of Vzz; Ru2's d orbitals hold 7.53 electrons, and dxy + dx²−y² − (dxz + dyz)/2 − dz² is +0.05, with z along the axis of Vzz. These counts move charge from anions to cations, so they compare only between sites with like neighbours, and to about 0.03 electron. A positive imbalance makes Vzz more positive, but uneven p orbitals, which aren't counted, often outweigh it."]}, "run_times": {"this_property": ["r²SCAN single point with electric field gradients, 2 runs (7 atoms): 15 s (1,875 k-points) and 73 s (3,971 k-points) on 16 vCPUs.", "r²SCAN single point (7 atoms, 847 k-points): 13 s on 16 vCPUs (Intel Xeon).", "Together these used 27 vCPU-minutes."]}}